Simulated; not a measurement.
{"formula": "Ba2YFe3O8", "space_group": "P4/mmm", "property": "shifts of the vibrations at Γ with pressure", "method": {"name": "harmonic modes at Γ, from force constants by displacements in r²SCAN+U, in cells with 2% less and more volume, with the shape and atoms relaxed, in the same magnetic order", "program": "The DFT code, with our own scripts for the modes and their slopes", "known_error": "We haven't tested a magnet's slopes against measurement, but in 14 insulators without moments, half of 62 measured slopes, all under 10 cm⁻¹ per GPa, were met within 0.4."}, "notes": ["A Grüneisen parameter is −d ln ν/d ln V, and a slope is that times the frequency over the bulk modulus, both at zero pressure and 0 K.", "In our tests, two codes' Grüneisen parameters differed by up to 0.15 for lines above 170 cm⁻¹, and mostly by up to 0.4 for those from 90 to 150, and none under 90 was compared. For a line near 90 cm⁻¹ that pressure softens fast, they were −5.9 and −4.4.", "Polar modes are taken at their transverse frequencies.", "The remaining notes are on the crystal's structure and ground state.", "In our tests on oxides, the gap in r²SCAN with a U missed measured ones by 0.5 eV on average, and was about as often too wide as too narrow.", "r²SCAN+U can choose the wrong magnetic order, or give one to a crystal that really has none."], "structure": {"cell": {"a": 3.924, "c": 11.835}, "sites": [["Ba", "2g", 0, 0, 0.3376], ["Y", "1a", 0, 0, 0], ["Fe", "1d", 0.5, 0.5, 0.5], ["Fe", "2h", 0.5, 0.5, 0.1599], ["O", "2e", 0, 0.5, 0.5], ["O", "2h", 0.5, 0.5, 0.3156], ["O", "4i", 0, 0.5, 0.1173]], "relaxed_in": "r²SCAN+U (U = 2.5 eV on Fe)", "starting_structure": "a calculated one from the Materials Project"}, "values": {"highest_mode_slope_cm-1_per_GPa": 6.3, "highest_mode_gruneisen_parameter": 1.28, "least_gruneisen_parameter_of_modes_from_50_cm-1": 0.58, "modes": [{"frequency_cm-1": 86, "symmetry": "Eu", "allowed_in": "infrared", "gruneisen_parameter": 1.4, "slope_cm-1_per_GPa": 0.8, "kinetic_energy_and_motion": "Y 36%, Ba 31%, Fe 17%"}, {"frequency_cm-1": 90, "symmetry": "Eg", "allowed_in": "Raman", "gruneisen_parameter": 1.4, "slope_cm-1_per_GPa": 0.9, "kinetic_energy_and_motion": "Ba 81%"}, {"frequency_cm-1": 98, "symmetry": "A2u", "allowed_in": "infrared", "gruneisen_parameter": 7.9, "slope_cm-1_per_GPa": 5.5, "kinetic_energy_and_motion": "O 31%, Ba 31%, Fe 27%"}, {"frequency_cm-1": 138, "symmetry": "A1g", "allowed_in": "Raman", "gruneisen_parameter": 1.8, "slope_cm-1_per_GPa": 1.8, "kinetic_energy_and_motion": "Ba 89%"}, {"frequency_cm-1": 147, "symmetry": "Eg", "allowed_in": "Raman", "gruneisen_parameter": 1.7, "slope_cm-1_per_GPa": 1.8, "kinetic_energy_and_motion": "Fe 56%, O 26%, Ba 17%"}, {"frequency_cm-1": 161, "symmetry": "A2u", "allowed_in": "infrared", "gruneisen_parameter": 4.2, "slope_cm-1_per_GPa": 4.9, "kinetic_energy_and_motion": "Fe 71%, Ba 25%"}, {"frequency_cm-1": 181, "symmetry": "Eu", "allowed_in": "infrared", "gruneisen_parameter": 1.46, "slope_cm-1_per_GPa": 1.9, "kinetic_energy_and_motion": "Fe 45%, Ba 27%, O 22%"}, {"frequency_cm-1": 185, "symmetry": "Eu", "allowed_in": "infrared", "gruneisen_parameter": 1.75, "slope_cm-1_per_GPa": 2.3, "kinetic_energy_and_motion": "Fe 45%, Y 43%"}, {"frequency_cm-1": 192, "symmetry": "B2u", "allowed_in": "neither Raman nor infrared", "gruneisen_parameter": 2.42, "slope_cm-1_per_GPa": 3.3, "kinetic_energy_and_motion": "O 100%"}, {"frequency_cm-1": 219, "symmetry": "A1g", "allowed_in": "Raman", "gruneisen_parameter": 1.32, "slope_cm-1_per_GPa": 2.1, "kinetic_energy_and_motion": "Fe 70%, O 20%"}, {"frequency_cm-1": 222, "symmetry": "A2u", "allowed_in": "infrared", "gruneisen_parameter": 1.49, "slope_cm-1_per_GPa": 2.4, "kinetic_energy_and_motion": "Y 67%, O 18%"}, {"frequency_cm-1": 256, "symmetry": "B2u", "allowed_in": "neither Raman nor infrared", "gruneisen_parameter": 1.24, "slope_cm-1_per_GPa": 2.3, "kinetic_energy_and_motion": "O 100%"}, {"frequency_cm-1": 281, "symmetry": "Eu", "allowed_in": "infrared", "gruneisen_parameter": 2.17, "slope_cm-1_per_GPa": 4.4, "kinetic_energy_and_motion": "O 83%"}, {"frequency_cm-1": 293, "symmetry": "Eg", "allowed_in": "Raman", "gruneisen_parameter": 1.2, "slope_cm-1_per_GPa": 2.5, "kinetic_energy_and_motion": "O 99%"}, {"frequency_cm-1": 293, "symmetry": "Eu", "allowed_in": "infrared", "gruneisen_parameter": 1.33, "slope_cm-1_per_GPa": 2.8, "kinetic_energy_and_motion": "O 80%, Fe 20%"}, {"frequency_cm-1": 294, "symmetry": "Eu", "allowed_in": "infrared", "gruneisen_parameter": 1.15, "slope_cm-1_per_GPa": 2.4, "kinetic_energy_and_motion": "O 74%, Fe 26%"}, {"frequency_cm-1": 300, "symmetry": "Eg", "allowed_in": "Raman", "gruneisen_parameter": 2.49, "slope_cm-1_per_GPa": 5.4, "kinetic_energy_and_motion": "O 70%, Fe 30%; stretches Fe–O"}, {"frequency_cm-1": 330, "symmetry": "A2u", "allowed_in": "infrared", "gruneisen_parameter": 0.58, "slope_cm-1_per_GPa": 1.4, "kinetic_energy_and_motion": "O 65%, Fe 35%"}, {"frequency_cm-1": 360, "symmetry": "B1g", "allowed_in": "Raman", "gruneisen_parameter": 1.36, "slope_cm-1_per_GPa": 3.5, "kinetic_energy_and_motion": "O 100%"}, {"frequency_cm-1": 470, "symmetry": "A2u", "allowed_in": "infrared", "gruneisen_parameter": 0.64, "slope_cm-1_per_GPa": 2.2, "kinetic_energy_and_motion": "O 79%"}, {"frequency_cm-1": 478, "symmetry": "A1g", "allowed_in": "Raman", "gruneisen_parameter": 0.69, "slope_cm-1_per_GPa": 2.4, "kinetic_energy_and_motion": "O 94%"}, {"frequency_cm-1": 487, "symmetry": "Eg", "allowed_in": "Raman", "gruneisen_parameter": 1.64, "slope_cm-1_per_GPa": 5.7, "kinetic_energy_and_motion": "O 98%; stretches Fe–O"}, {"frequency_cm-1": 495, "symmetry": "Eu", "allowed_in": "infrared", "gruneisen_parameter": 1.67, "slope_cm-1_per_GPa": 5.9, "kinetic_energy_and_motion": "O 98%; stretches Fe–O"}, {"frequency_cm-1": 556, "symmetry": "Eu", "allowed_in": "infrared", "gruneisen_parameter": 1.77, "slope_cm-1_per_GPa": 7.1, "kinetic_energy_and_motion": "O 95%; stretches Fe–O"}, {"frequency_cm-1": 641, "symmetry": "A2u", "allowed_in": "infrared", "gruneisen_parameter": 1.46, "slope_cm-1_per_GPa": 6.7, "kinetic_energy_and_motion": "O 85%; stretches Fe–O"}, {"frequency_cm-1": 684, "symmetry": "A1g", "allowed_in": "Raman", "gruneisen_parameter": 1.28, "slope_cm-1_per_GPa": 6.3, "kinetic_energy_and_motion": "O 83%, Fe 17%; stretches Fe–O"}], "bulk_modulus_GPa": 139, "percent_change_of_axes_for_1_percent_of_volume": {"a": 0.23, "c": 0.55}}, "ground_state": {"method": "r²SCAN+U", "program": "dft", "energy_above_hull_meV_per_atom": 1, "magnetic_order": "antiferromagnetic"}, "notes_on_the_results": {"notes": ["A separate calculation of its harmonic spectrum, by frozen waves, found no imaginary mode at its own wavevectors."]}, "run_times": {"this_property": ["r²SCAN+U relaxation in a fixed cell, 5 runs (28 atoms, 100 k-points, spin-polarised): from 22 s (2 steps) to 45 s (5 steps) on 16 vCPUs (AMD EPYC), summing to 2.9 min.", "r²SCAN+U finite-difference Γ-point phonons with their ground state, 3 runs (28 atoms, 75 k-points, spin-polarised): 7.9 to 8.2 min each on 16 vCPUs (AMD EPYC), summing to 24 min.", "Together these used 7.2 vCPU-hours."]}}